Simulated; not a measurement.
{"material": "MgLa on β-Ga₂O₃(100)", "family": "contacts to zinc oxide and gallium oxide", "design": {"semiconductor": "beta-Ga2O3", "face": "(100)", "contact": "MgLa"}, "name": "MgLa on β-Ga₂O₃(100)", "semiconductor": "beta-Ga2O3", "semiconductor_face": "(100)", "contact": "MgLa", "contact_structure": "relaxed from COD 1523871", "contact_space_group": "Pm-3m", "spin": "none, so any magnetic order is left out", "terminating_element": null, "segregated_element": null, "method": "Periodic cells of alternating semiconductor and contact, each with two interfaces and its own orientation of the contact, which takes the strain. The learned potential PET-MAD chose each cell's endings and arrangement. The DFT code then relaxed all but the semiconductor's middle in r²SCAN (PAW, 480 eV). A barrier joins r²SCAN's Fermi level to the bulk's HSE06 band edges through the electrostatic potential in that middle. It and the interface energy are means of the cell's two interfaces. The interface energy is against the bulk semiconductor and the strained contact, whose strain energy is the learned potential's, at the chemical potentials given, which are in the middle of any range that is left free, and against the pure element for any added atoms. That with no reservoir has each cell at the potentials that favour it least, of those that the two crystals allow. A relaxation has settled once its forces are under 0.12 eV/Å and the next step promises under 0.03 eV, or once they are under 0.35 eV/Å and two steps have gained under 0.03 eV.", "check_against_measurements": {"summary": "This method failed its comparison with measurements on such contacts. Against published electron barriers of 28 contacts on ZnO and β-Ga₂O₃, it was 0.57 eV off (root mean square), and 0.28 eV too low on average. The difference between two contacts was 0.75 eV off, which is worse than the 0.25 eV of predicting none, as it makes barriers vary with the metal far more than measured ones do. Compounds and interface energies are unchecked. That comparison came before the search was made to favour stoichiometric faces, and a rerun of most of its cases was still worse than predicting none. The calculated gaps of ZnO and β-Ga₂O₃ are only 2.50 and 4.19 eV, against a measured 3.35 (as quoted in Allen's thesis, University of Canterbury, 2008) and 4.88 (as quoted by Mock et al., Physical Review B 96, 245205, 2017), so hole barriers are probably too low. So these values are this method's, and aren't known to be a real contact's.", "properties": {}}, "notes": ["every interface is clean and at 0 K; the search lets the outer 3 to 4 Å of each crystal mix, which for a reactive metal can take up most or all of the contact, as that may be only 11 Å thick", "the search is short and can miss the lowest arrangement, and the barriers have no image lowering or band bending", "the k-mesh is shifted to leave out the zone's centre, so states at a band's very edge aren't sampled; a negative barrier means that the Fermi level lies in the band, and its size is rough", "in choosing the cells, any more or less O than a stoichiometric face has was priced at whichever end of the semiconductor's range of chemical potentials favours it least"], "caution": "Some of these results are doubtful; see the notes after them.", "electron_barrier_eV": 0.08, "hole_barrier_eV": 4.1, "hse06_band_gap_eV": 4.19, "interface_energy_J_per_m2": -4.99, "interface_energy_with_no_reservoir_J_per_m2": -3.45, "values_are": "means over the cells", "cells_without_a_result": 0, "barrier_standard_error_eV": 0.16, "barrier_standard_error_is": "from the 0.27 eV by which such a contact's cells usually scatter", "chemical_potentials_against_the_elements_eV": {"Ga": -2.61, "O": -1.74, "Mg": -0.13, "La": -0.13}, "cells": [{"contact_face": "(210)", "contact_strains_percent": [6.0, -6.0], "area_angstrom2": 70.6, "formula": "Ga66La15Mg14O104", "electron_barrier_eV": 0.15, "hole_barrier_eV": 4.03, "interface_energy_J_per_m2": -4.74, "rough_electron_barriers_at_the_semiconductors_upper_and_lower_faces_from_the_field_in_its_middle_eV": [-0.05, 0.36], "k_mesh": [4, 4, 1], "largest_force_eV_per_angstrom": 0.376, "relaxation_settled": false, "thickest_mixed_layer_angstrom": 7.7, "contact_atoms": 29, "contact_atoms_over_3.6_angstrom_from_the_semiconductors": 0, "structure_from_the_learned_potential": {"lattice_angstrom": [[6.077, 5.808, 0.0], [-6.077, 5.808, 0.0], [-0.842, -1.229, 37.973]], "species": ["O", "Ga", "O", "O", "Ga", "La", "Mg", "La", "Mg", "Ga", "O", "O", "O", "La", "O", "Mg", "Ga", "Ga", "Ga", "La", "O", "O", "O", "O", "O", "O", "O", "O", "Ga", "Ga", "Ga", "Ga", "Ga", "O", "Ga", "Ga", "O", "Ga", "O", "O", "O", "O", "O", "O", "O", "O", "O", "O", "O", "O", "O", "O", "Ga", "Ga", "Ga", "Ga", "Ga", "Ga", "Ga", "Ga", "O", "O", "O", "O", "O", "O", "O", "O", "Ga", "Ga", "Ga", "Ga", "Ga", "Ga", "Ga", "Ga", "O", "O", "O", "O", "O", "O", "O", "O", "O", "O", "O", "O", "O", "O", "O", "O", "Ga", "Ga", "Ga", "Ga", "Ga", "Ga", "Ga", "Ga", "O", "O", "O", "O", "O", "O", "O", "O", "Ga", "Ga", "Ga", "Ga", "Ga", "Ga", "Ga", "Ga", "O", "O", "O", "O", "O", "O", "O", "O", "O", "O", "O", "O", "O", "O", "Ga", "O", "Ga", "O", "Ga", "Ga", "Ga", "Ga", "Ga", "Ga", "O", "O", "O", "O", "O", "O", "O", "O", "Ga", "Ga", "Ga", "Ga", "Ga", "O", "O", "Ga", "O", "O", "Ga", "O", "Ga", "O", "O", "O", "Mg", "O", "O", "Mg", "O", "O", "Mg", "La", "O", "O", "O", "Ga", "La", "O", "La", "La", "Ga", "La", "Ga", "Ga", "Mg", "Mg", "La", "La", "O", "Mg", "Mg", "La", "La", "Mg", "Mg", "La", "La", "Mg", "Mg"], "cartesian_positions_angstrom": [[5.766, 5.959, -17.583], [-0.076, 8.382, -15.671], [5.493, 5.937, -14.374], [2.825, 4.419, -13.803], [-3.004, 5.659, -15.466], [1.155, 10.273, -13.266], [4.173, 5.64, -12.955], [-2.211, 7.889, -13.015], [1.051, 4.891, -13.079], [-1.438, 4.032, -14.121], [-1.008, 9.78, -12.254], [-4.084, 6.532, -11.925], [4.277, 6.854, -11.455], [0.227, 2.032, -11.066], [2.044, 9.519, -11.251], [2.834, 7.828, -10.484], [-1.345, 6.71, -10.097], [-4.001, 5.307, -10.318], [1.307, 5.246, -10.135], [4.61, 4.647, -10.028], [0.404, 0.128, -9.698], [-2.792, 5.888, -9.08], [2.776, 6.041, -9.221], [-0.023, 5.899, -9.016], [3.046, 8.808, -8.821], [0.021, 2.926, -8.942], [3.101, 2.975, -8.872], [-0.12, 8.726, -8.856], [1.45, 8.754, -7.889], [-1.492, 3.01, -7.847], [1.55, 2.948, -7.874], [-1.547, 8.708, -7.658], [0.029, 0.042, -6.987], [4.563, 4.726, -7.329], [2.97, 5.894, -7.164], [-3.02, 5.726, -7.116], [-4.6, 4.614, -7.128], [0.006, 5.741, -7.069], [-1.498, 4.556, -6.902], [4.601, 7.176, -6.97], [1.543, 4.57, -7.039], [-4.549, 7.167, -6.933], [1.472, 7.195, -6.876], [-1.542, 7.106, -6.838], [-3.081, 5.959, -5.092], [-0.014, 0.153, -5.055], [0.017, 5.96, -5.076], [3.079, 5.953, -5.117], [-3.038, 8.578, -4.931], [0.0, 2.77, -4.931], [0.0, 8.578, -4.931], [3.038, 8.578, -4.931], [-1.519, 7.369, -4.864], [1.519, 1.561, -4.864], [1.519, 7.369, -4.864], [-1.519, 1.561, -4.864], [-3.038, 4.38, -4.054], [0.0, 10.188, -4.054], [0.0, 4.38, -4.054], [3.038, 4.38, -4.054], [-1.519, 4.423, -3.02], [-4.557, 4.423, -3.02], [1.519, 4.423, -3.02], [4.557, 4.423, -3.02], [-1.519, 7.234, -2.931], [-4.557, 7.234, -2.931], [1.519, 7.234, -2.931], [4.557, 7.234, -2.931], [0.0, 7.276, -1.897], [-3.038, 7.276, -1.897], [3.038, 7.276, -1.897], [0.0, 1.469, -1.897], [-1.519, 4.288, -1.087], [1.519, 10.096, -1.087], [1.519, 4.288, -1.087], [-1.519, 10.096, -1.087], [0.0, 3.079, -1.02], [-3.038, 3.079, -1.02], [3.038, 3.079, -1.02], [0.0, 8.886, -1.02], [0.0, 5.69, -0.913], [-3.038, 5.69, -0.913], [3.038, 5.69, -0.913], [0.0, 11.498, -0.913], [-1.519, 4.504, 0.913], [-4.557, 4.504, 0.913], [1.519, 4.504, 0.913], [4.557, 4.504, 0.913], [-1.519, 7.116, 1.02], [-4.557, 7.116, 1.02], [1.519, 7.116, 1.02], [4.557, 7.116, 1.02], [0.0, 5.907, 1.087], [-3.038, 5.907, 1.087], [3.038, 5.907, 1.087], [0.0, 0.099, 1.087], [-1.519, 2.918, 1.897], [1.519, 8.726, 1.897], [1.519, 2.918, 1.897], [-1.519, 8.726, 1.897], [0.0, 2.961, 2.931], [-3.038, 2.961, 2.931], [3.038, 2.961, 2.931], [0.0, 8.769, 2.931], [0.0, 5.772, 3.02], [-3.038, 5.772, 3.02], [3.038, 5.772, 3.02], [0.0, 11.58, 3.02], [1.519, 5.814, 4.054], [-1.519, 5.814, 4.054], [4.557, 5.814, 4.054], [-4.557, 5.814, 4.054], [0.0, 2.826, 4.864], [3.038, 8.634, 4.864], [-3.038, 8.634, 4.864], [0.0, 8.634, 4.864], [1.519, 1.616, 4.931], [-1.519, 1.616, 4.931], [-1.519, 7.424, 4.931], [1.519, 7.424, 4.931], [1.524, 4.23, 5.082], [-1.528, 4.24, 5.094], [-1.529, 10.044, 5.074], [1.524, 10.052, 5.088], [-3.008, 3.053, 6.91], [-0.014, 8.862, 6.906], [3.026, 3.025, 6.934], [-0.009, 3.048, 6.934], [3.039, 5.655, 7.032], [-0.032, 5.675, 6.995], [4.554, 4.454, 6.99], [-3.013, 5.687, 7.059], [-4.53, 4.48, 7.018], [0.003, 11.471, 7.158], [1.497, 4.455, 7.018], [-1.518, 4.448, 7.066], [-0.065, 7.281, 7.843], [3.099, 7.279, 7.866], [-3.055, 7.279, 7.956], [0.01, 1.512, 7.962], [1.504, 7.27, 8.837], [-1.548, 10.091, 8.929], [1.607, 10.117, 8.965], [4.566, 7.304, 9.031], [-1.518, 7.283, 9.06], [1.49, 4.33, 8.968], [-4.56, 7.3, 9.063], [-1.496, 4.389, 9.107], [0.017, 10.286, 9.772], [3.018, 4.394, 9.894], [0.044, 4.336, 10.084], [-3.027, 4.403, 10.088], [1.521, 7.31, 10.667], [-0.053, 2.752, 11.075], [0.057, 8.65, 10.94], [-1.631, 7.526, 10.958], [0.388, 5.799, 11.233], [3.087, 6.001, 10.89], [1.456, 1.522, 11.051], [-3.09, 8.789, 11.109], [-1.542, 1.566, 11.04], [-3.112, 5.959, 11.124], [2.932, 8.609, 11.128], [0.02, 11.576, 11.139], [0.441, 9.948, 12.36], [0.974, 4.181, 13.904], [-1.44, 7.104, 12.771], [-0.176, 5.616, 13.164], [-4.55, 7.21, 13.048], [4.373, 7.16, 13.164], [-3.015, 5.933, 13.203], [2.962, 5.208, 13.119], [-4.326, 4.506, 13.698], [-1.004, 10.087, 13.666], [-1.676, 5.224, 14.701], [2.119, 2.666, 14.354], [-2.884, 2.901, 14.484], [1.146, 6.94, 14.124], [-6.044, 6.177, 14.555], [-0.908, 8.096, 14.798], [1.784, 1.941, 16.71], [0.846, 4.949, 16.102], [3.654, 6.207, 16.927], [-0.796, 2.44, 17.152], [1.33, 8.354, 17.442], [-2.51, 5.48, 16.786], [-2.038, 8.547, 18.567], [-5.559, 5.692, 18.563], [-2.421, 5.734, 18.956], [3.33, 5.792, 19.599], [0.886, 2.944, 19.549], [-0.024, 6.076, 19.435], [-2.497, 3.379, 19.55], [0.317, 9.147, 20.822], [-3.134, 6.379, 20.802], [3.031, 3.63, 22.098], [-0.489, 0.531, 22.29], [2.036, 7.16, 22.148], [-0.913, 4.467, 22.23]]}, "structure_relaxed_in_r2scan": {"lattice_angstrom": [[6.077, 5.808, 0.0], [-6.077, 5.808, 0.0], [-1.152, -1.53, 37.816]], "species": ["O", "Ga", "O", "O", "Ga", "La", "Mg", "La", "Mg", "Ga", "O", "O", "O", "La", "O", "Mg", "Ga", "Ga", "Ga", "La", "O", "O", "O", "O", "O", "O", "O", "O", "Ga", "Ga", "Ga", "Ga", "Ga", "O", "Ga", "Ga", "O", "Ga", "O", "O", "O", "O", "O", "O", "O", "O", "O", "O", "O", "O", "O", "O", "Ga", "Ga", "Ga", "Ga", "Ga", "Ga", "Ga", "Ga", "O", "O", "O", "O", "O", "O", "O", "O", "Ga", "Ga", "Ga", "Ga", "Ga", "Ga", "Ga", "Ga", "O", "O", "O", "O", "O", "O", "O", "O", "O", "O", "O", "O", "O", "O", "O", "O", "Ga", "Ga", "Ga", "Ga", "Ga", "Ga", "Ga", "Ga", "O", "O", "O", "O", "O", "O", "O", "O", "Ga", "Ga", "Ga", "Ga", "Ga", "Ga", "Ga", "Ga", "O", "O", "O", "O", "O", "O", "O", "O", "O", "O", "O", "O", "O", "O", "Ga", "O", "Ga", "O", "Ga", "Ga", "Ga", "Ga", "Ga", "Ga", "O", "O", "O", "O", "O", "O", "O", "O", "Ga", "Ga", "Ga", "Ga", "Ga", "O", "O", "Ga", "O", "O", "Ga", "O", "Ga", "O", "O", "O", "Mg", "O", "O", "Mg", "O", "O", "Mg", "La", "O", "O", "O", "Ga", "La", "O", "La", "La", "Ga", "La", "Ga", "Ga", "Mg", "Mg", "La", "La", "O", "Mg", "Mg", "La", "La", "Mg", "Mg", "La", "La", "Mg", "Mg"], "cartesian_positions_angstrom": [[5.776, 6.166, -17.628], [-0.13, 8.62, -15.692], [5.332, 6.193, -14.361], [2.721, 4.699, -13.833], [-3.138, 5.958, -15.341], [1.038, 10.403, -13.178], [4.052, 5.822, -12.902], [-2.357, 8.064, -12.955], [0.981, 5.013, -12.928], [-1.6, 4.284, -13.891], [-1.166, 9.94, -12.224], [-4.393, 6.596, -11.688], [4.167, 6.951, -11.353], [0.035, 2.186, -10.943], [1.762, 9.666, -11.094], [2.641, 7.961, -10.571], [-1.444, 6.692, -10.073], [-4.216, 5.43, -10.142], [1.286, 5.523, -10.21], [4.543, 4.648, -9.964], [0.27, 0.16, -9.236], [-2.872, 5.893, -9.008], [2.77, 5.937, -9.079], [-0.083, 5.902, -8.986], [3.032, 8.73, -8.824], [0.02, 2.989, -8.812], [3.122, 2.967, -8.788], [-0.112, 8.761, -8.782], [1.468, 8.756, -7.848], [-1.535, 2.999, -7.803], [1.572, 2.978, -7.811], [-1.526, 8.715, -7.592], [0.054, 0.054, -7.135], [4.566, 4.696, -7.174], [2.976, 5.856, -7.129], [-3.029, 5.735, -7.074], [-4.572, 4.586, -7.016], [0.001, 5.731, -7.064], [-1.521, 4.548, -6.862], [4.579, 7.178, -6.906], [1.528, 4.568, -6.911], [-4.538, 7.178, -6.87], [1.489, 7.182, -6.844], [-1.528, 7.104, -6.792], [-3.066, 5.971, -5.03], [-0.007, 0.158, -5.06], [0.012, 5.976, -5.02], [3.059, 5.97, -5.058], [-3.038, 8.578, -4.931], [0.0, 2.77, -4.931], [0.0, 8.578, -4.931], [3.038, 8.578, -4.931], [-1.519, 7.369, -4.864], [1.519, 1.561, -4.864], [1.519, 7.369, -4.864], [-1.519, 1.561, -4.864], [-3.038, 4.38, -4.054], [0.0, 10.188, -4.054], [0.0, 4.38, -4.054], [3.038, 4.38, -4.054], [-1.519, 4.423, -3.02], [-4.557, 4.423, -3.02], [1.519, 4.423, -3.02], [4.557, 4.423, -3.02], [-1.519, 7.234, -2.931], [-4.557, 7.234, -2.931], [1.519, 7.234, -2.931], [4.557, 7.234, -2.931], [0.0, 7.276, -1.897], [-3.038, 7.276, -1.897], [3.038, 7.276, -1.897], [0.0, 1.469, -1.897], [-1.519, 4.288, -1.087], [1.519, 10.096, -1.087], [1.519, 4.288, -1.087], [-1.519, 10.096, -1.087], [0.0, 3.079, -1.02], [-3.038, 3.079, -1.02], [3.038, 3.079, -1.02], [0.0, 8.886, -1.02], [0.0, 5.69, -0.913], [-3.038, 5.69, -0.913], [3.038, 5.69, -0.913], [0.0, 11.498, -0.913], [-1.519, 4.504, 0.913], [-4.557, 4.504, 0.913], [1.519, 4.504, 0.913], [4.557, 4.504, 0.913], [-1.519, 7.116, 1.02], [-4.557, 7.116, 1.02], [1.519, 7.116, 1.02], [4.557, 7.116, 1.02], [0.0, 5.907, 1.087], [-3.038, 5.907, 1.087], [3.038, 5.907, 1.087], [0.0, 0.099, 1.087], [-1.519, 2.918, 1.897], [1.519, 8.726, 1.897], [1.519, 2.918, 1.897], [-1.519, 8.726, 1.897], [0.0, 2.961, 2.931], [-3.038, 2.961, 2.931], [3.038, 2.961, 2.931], [0.0, 8.769, 2.931], [0.0, 5.772, 3.02], [-3.038, 5.772, 3.02], [3.038, 5.772, 3.02], [0.0, 11.58, 3.02], [1.519, 5.814, 4.054], [-1.519, 5.814, 4.054], [4.557, 5.814, 4.054], [-4.557, 5.814, 4.054], [0.0, 2.826, 4.864], [3.038, 8.634, 4.864], [-3.038, 8.634, 4.864], [0.0, 8.634, 4.864], [1.519, 1.616, 4.931], [-1.519, 1.616, 4.931], [-1.519, 7.424, 4.931], [1.519, 7.424, 4.931], [1.525, 4.231, 5.041], [-1.515, 4.231, 5.043], [-1.513, 10.04, 5.04], [1.522, 10.04, 5.046], [-3.032, 3.05, 6.87], [0.005, 8.859, 6.869], [3.034, 3.043, 6.872], [-0.005, 3.045, 6.872], [3.041, 5.674, 6.981], [-0.013, 5.691, 6.973], [4.57, 4.472, 6.998], [-3.032, 5.685, 6.97], [-4.541, 4.464, 7.032], [0.019, 11.489, 7.001], [1.506, 4.473, 7.003], [-1.52, 4.463, 7.032], [-0.007, 7.287, 7.889], [3.067, 7.282, 7.885], [-3.047, 7.273, 7.894], [0.012, 1.48, 7.916], [1.53, 7.298, 8.912], [-1.492, 10.126, 8.906], [1.559, 10.153, 8.966], [4.566, 7.3, 8.95], [-1.527, 7.3, 8.952], [1.486, 4.331, 8.914], [-4.546, 7.304, 8.972], [-1.531, 4.363, 8.966], [0.014, 10.258, 9.926], [3.036, 4.319, 9.842], [-0.009, 4.33, 9.973], [-3.024, 4.352, 10.03], [1.59, 7.265, 10.839], [-0.012, 2.809, 11.005], [0.028, 8.65, 10.918], [-1.557, 7.37, 10.902], [0.059, 5.898, 10.959], [3.054, 5.907, 10.842], [1.467, 1.532, 10.982], [-3.046, 8.691, 11.017], [-1.459, 1.5, 10.991], [-3.032, 5.942, 11.014], [3.081, 8.584, 11.028], [-0.009, 11.764, 10.965], [0.48, 8.979, 12.773], [0.888, 4.417, 13.862], [-1.46, 7.126, 12.838], [-0.008, 5.86, 12.952], [-4.586, 7.174, 12.947], [4.494, 7.03, 13.036], [-3.042, 5.905, 13.051], [3.077, 5.072, 13.07], [-4.224, 4.375, 13.49], [-0.997, 9.805, 13.759], [-1.75, 5.32, 14.918], [1.788, 2.717, 14.286], [-2.705, 2.836, 14.248], [1.498, 7.198, 12.887], [-5.941, 5.89, 14.418], [-1.563, 7.982, 15.098], [1.502, 1.82, 16.647], [0.425, 4.75, 16.161], [3.414, 5.919, 16.633], [-1.122, 2.119, 17.179], [1.222, 8.094, 17.156], [-2.85, 5.359, 16.753], [-2.319, 8.457, 18.61], [-5.76, 5.417, 18.502], [-2.816, 5.588, 18.89], [3.088, 5.757, 19.393], [0.533, 2.789, 19.384], [-0.287, 6.001, 19.369], [-2.831, 3.325, 19.501], [-0.065, 9.105, 20.871], [-3.475, 6.292, 20.747], [2.573, 3.608, 22.0], [-0.87, 0.475, 22.234], [1.738, 7.204, 22.065], [-1.36, 4.432, 22.292]]}}, {"contact_face": "(210)", "contact_strains_percent": [6.0, -6.0], "area_angstrom2": 70.6, "formula": "Ga71La19Mg14O112", "electron_barrier_eV": 0.04, "hole_barrier_eV": 4.14, "interface_energy_J_per_m2": -4.49, "k_mesh": [4, 4, 1], "largest_force_eV_per_angstrom": 0.18, "relaxation_settled": true, "thickest_mixed_layer_angstrom": 5.0, "contact_atoms": 33, "contact_atoms_over_3.6_angstrom_from_the_semiconductors": 6, "structure_from_the_learned_potential": {"lattice_angstrom": [[6.077, 5.808, 0.0], [-6.077, 5.808, 0.0], [3.345, 1.601, 41.733]], "species": ["Ga", "Mg", "Mg", "La", "O", "O", "O", "Mg", "La", "Mg", "O", "O", "O", "Ga", "O", "La", "Ga", "O", "La", "La", "O", "O", "O", "O", "Ga", "O", "O", "O", "O", "Ga", "Ga", "Ga", "Ga", "Ga", "Ga", "Ga", "O", "O", "O", "O", "O", "O", "O", "O", "Ga", "Ga", "Ga", "Ga", "Ga", "Ga", "Ga", "Ga", "O", "O", "O", "O", "O", "O", "O", "O", "O", "O", "O", "O", "O", "O", "O", "O", "Ga", "Ga", "Ga", "Ga", "Ga", "Ga", "Ga", "Ga", "O", "O", "O", "O", "O", "O", "O", "O", "Ga", "Ga", "Ga", "Ga", "Ga", "Ga", "Ga", "Ga", "O", "O", "O", "O", "O", "O", "O", "O", "O", "O", "O", "O", "O", "O", "O", "O", "Ga", "Ga", "Ga", "Ga", "Ga", "Ga", "Ga", "Ga", "O", "O", "O", "O", "O", "O", "O", "O", "Ga", "Ga", "Ga", "Ga", "Ga", "Ga", "Ga", "Ga", "O", "O", "O", "O", "O", "O", "O", "O", "O", "O", "O", "O", "O", "O", "Ga", "O", "Ga", "O", "Ga", "Ga", "Ga", "Ga", "Ga", "Ga", "O", "O", "O", "O", "O", "O", "O", "O", "Ga", "Ga", "Ga", "Ga", "Ga", "O", "O", "Ga", "Ga", "O", "O", "O", "Ga", "O", "O", "O", "Mg", "O", "O", "Ga", "O", "La", "La", "Ga", "O", "O", "La", "Ga", "La", "O", "Mg", "O", "Ga", "La", "La", "Mg", "O", "Mg", "La", "La", "Mg", "Mg", "La", "La", "Mg", "Mg", "La", "La", "Mg", "Mg", "La", "La"], "cartesian_positions_angstrom": [[-3.544, 3.685, -17.696], [-1.535, 1.33, -17.435], [-1.201, 10.358, -16.356], [1.554, 6.91, -15.952], [-0.193, 4.748, -15.885], [3.935, 6.269, -15.72], [-3.627, 7.058, -15.51], [-1.757, 6.258, -15.618], [1.587, 3.387, -14.805], [-1.663, 3.553, -14.906], [-0.441, 7.384, -14.749], [1.922, 5.63, -13.938], [-0.345, 2.33, -13.986], [-1.071, 8.995, -13.958], [-2.052, 5.204, -13.884], [4.182, 6.304, -13.397], [2.089, 8.625, -13.222], [-2.905, 8.54, -13.074], [-3.816, 6.274, -13.043], [-0.115, 5.959, -12.713], [0.21, 8.448, -12.518], [-1.918, 6.971, -11.266], [-4.764, 4.825, -11.236], [1.451, 4.238, -11.169], [3.022, 2.995, -11.068], [4.467, 4.372, -11.097], [-1.32, 1.53, -11.069], [1.476, 1.713, -11.048], [-1.369, 4.204, -11.012], [-2.828, 2.834, -10.977], [0.068, 9.299, -10.878], [0.08, 2.99, -10.693], [1.521, 6.076, -10.17], [4.497, 5.874, -9.923], [-1.561, 5.758, -9.911], [-4.59, 6.078, -9.876], [0.036, 8.721, -9.093], [-3.017, 8.672, -9.049], [-2.986, 2.89, -9.026], [2.97, 5.824, -8.976], [0.006, 5.813, -8.989], [-0.046, 0.024, -8.941], [-3.084, 5.8, -8.925], [0.037, 2.844, -8.836], [-1.507, 8.709, -7.959], [1.554, 8.714, -7.946], [1.607, 2.94, -7.848], [-1.518, 2.912, -7.827], [0.011, 5.744, -7.053], [3.028, 5.732, -7.031], [-0.009, 11.511, -7.004], [-3.049, 5.725, -6.996], [4.552, 4.494, -7.054], [-4.568, 4.486, -7.022], [-1.525, 4.528, -6.999], [1.533, 4.519, -6.954], [1.517, 7.165, -6.933], [-1.504, 7.162, -6.938], [-4.534, 7.137, -6.904], [4.541, 7.127, -6.896], [-3.034, 5.96, -5.065], [0.003, 0.145, -5.075], [-0.002, 5.962, -5.084], [3.041, 5.96, -5.072], [-3.038, 8.578, -4.931], [0.0, 2.77, -4.931], [0.0, 8.578, -4.931], [3.038, 8.578, -4.931], [-1.519, 7.369, -4.864], [1.519, 1.561, -4.864], [1.519, 7.369, -4.864], [-1.519, 1.561, -4.864], [-3.038, 4.38, -4.054], [0.0, 10.188, -4.054], [0.0, 4.38, -4.054], [3.038, 4.38, -4.054], [-1.519, 4.423, -3.02], [-4.557, 4.423, -3.02], [1.519, 4.423, -3.02], [4.557, 4.423, -3.02], [-1.519, 7.234, -2.931], [-4.557, 7.234, -2.931], [1.519, 7.234, -2.931], [4.557, 7.234, -2.931], [0.0, 7.276, -1.897], [-3.038, 7.276, -1.897], [3.038, 7.276, -1.897], [0.0, 1.469, -1.897], [-1.519, 4.288, -1.087], [1.519, 10.096, -1.087], [1.519, 4.288, -1.087], [-1.519, 10.096, -1.087], [0.0, 3.079, -1.02], [-3.038, 3.079, -1.02], [3.038, 3.079, -1.02], [0.0, 8.886, -1.02], [0.0, 5.69, -0.913], [-3.038, 5.69, -0.913], [3.038, 5.69, -0.913], [0.0, 11.498, -0.913], [-1.519, 4.504, 0.913], [-4.557, 4.504, 0.913], [1.519, 4.504, 0.913], [4.557, 4.504, 0.913], [-1.519, 7.116, 1.02], [-4.557, 7.116, 1.02], [1.519, 7.116, 1.02], [4.557, 7.116, 1.02], [0.0, 5.907, 1.087], [-3.038, 5.907, 1.087], [3.038, 5.907, 1.087], [0.0, 0.099, 1.087], [-1.519, 2.918, 1.897], [1.519, 8.726, 1.897], [1.519, 2.918, 1.897], [-1.519, 8.726, 1.897], [0.0, 2.961, 2.931], [-3.038, 2.961, 2.931], [3.038, 2.961, 2.931], [0.0, 8.769, 2.931], [0.0, 5.772, 3.02], [-3.038, 5.772, 3.02], [3.038, 5.772, 3.02], [0.0, 11.58, 3.02], [1.519, 5.814, 4.054], [-1.519, 5.814, 4.054], [4.557, 5.814, 4.054], [-4.557, 5.814, 4.054], [0.0, 2.826, 4.864], [3.038, 8.634, 4.864], [-3.038, 8.634, 4.864], [0.0, 8.634, 4.864], [1.519, 1.616, 4.931], [-1.519, 1.616, 4.931], [-1.519, 7.424, 4.931], [1.519, 7.424, 4.931], [1.523, 4.236, 5.071], [-1.522, 4.238, 5.077], [-1.524, 10.048, 5.075], [1.525, 10.049, 5.076], [0.009, 8.857, 6.897], [-3.042, 3.054, 6.92], [-0.004, 3.032, 6.915], [3.037, 3.052, 6.927], [-0.0, 5.686, 6.991], [0.007, 11.516, 6.999], [4.583, 4.471, 7.013], [3.032, 5.651, 7.086], [1.495, 4.451, 7.013], [-3.041, 5.658, 7.085], [-1.507, 4.462, 7.027], [-4.575, 4.47, 7.031], [0.022, 7.282, 7.886], [3.034, 7.296, 7.891], [-3.048, 7.29, 7.913], [0.003, 1.473, 7.94], [-1.498, 7.3, 8.948], [-1.441, 10.184, 8.957], [1.455, 4.326, 8.961], [-1.48, 4.296, 8.979], [1.526, 7.286, 8.992], [1.458, 10.149, 8.995], [4.534, 7.274, 9.0], [1.522, 1.498, 9.027], [3.046, 4.491, 9.777], [-3.047, 4.416, 9.879], [-0.006, 4.266, 10.054], [-0.007, 10.173, 10.094], [-1.524, 7.32, 10.854], [-2.953, 8.771, 10.929], [-2.959, 5.913, 10.95], [4.492, 7.288, 10.929], [1.523, 7.346, 10.943], [2.991, 8.695, 11.032], [-0.006, 8.593, 11.073], [0.056, 5.886, 11.043], [-4.469, 7.315, 10.988], [2.978, 5.868, 11.073], [-0.049, 2.746, 11.111], [6.026, 5.93, 11.125], [2.916, 4.127, 12.508], [-1.454, 7.088, 12.835], [4.169, 7.465, 13.025], [0.054, 5.823, 13.002], [1.343, 7.275, 13.073], [-2.667, 3.771, 13.324], [0.037, 0.606, 13.541], [-3.277, 7.251, 13.589], [4.35, 4.684, 13.691], [1.349, 10.254, 14.28], [-0.343, 8.696, 14.262], [0.467, 3.98, 14.516], [2.847, 6.32, 14.721], [3.119, 8.466, 15.684], [2.685, 2.986, 15.834], [5.684, 6.286, 15.94], [-0.451, 5.867, 16.304], [-4.105, 5.527, 16.377], [-0.888, 2.591, 16.809], [4.833, 5.053, 17.41], [1.986, 2.069, 17.484], [1.799, 7.994, 17.478], [-1.595, 7.708, 18.378], [1.508, 4.587, 18.43], [1.319, 1.306, 19.378], [-2.174, 4.585, 19.304], [0.633, 9.779, 20.202], [3.928, 7.076, 20.3], [3.301, 3.774, 21.141], [0.54, 6.52, 21.12], [-2.675, 6.435, 22.116], [-0.187, 3.269, 21.687], [0.124, 0.074, 22.959], [-3.588, 3.434, 23.006], [-0.746, 8.359, 24.005], [2.803, 6.002, 23.618]]}, "structure_relaxed_in_r2scan": {"lattice_angstrom": [[6.077, 5.808, 0.0], [-6.077, 5.808, 0.0], [3.294, 1.605, 41.846]], "species": ["Ga", "Mg", "Mg", "La", "O", "O", "O", "Mg", "La", "Mg", "O", "O", "O", "Ga", "O", "La", "Ga", "O", "La", "La", "O", "O", "O", "O", "Ga", "O", "O", "O", "O", "Ga", "Ga", "Ga", "Ga", "Ga", "Ga", "Ga", "O", "O", "O", "O", "O", "O", "O", "O", "Ga", "Ga", "Ga", "Ga", "Ga", "Ga", "Ga", "Ga", "O", "O", "O", "O", "O", "O", "O", "O", "O", "O", "O", "O", "O", "O", "O", "O", "Ga", "Ga", "Ga", "Ga", "Ga", "Ga", "Ga", "Ga", "O", "O", "O", "O", "O", "O", "O", "O", "Ga", "Ga", "Ga", "Ga", "Ga", "Ga", "Ga", "Ga", "O", "O", "O", "O", "O", "O", "O", "O", "O", "O", "O", "O", "O", "O", "O", "O", "Ga", "Ga", "Ga", "Ga", "Ga", "Ga", "Ga", "Ga", "O", "O", "O", "O", "O", "O", "O", "O", "Ga", "Ga", "Ga", "Ga", "Ga", "Ga", "Ga", "Ga", "O", "O", "O", "O", "O", "O", "O", "O", "O", "O", "O", "O", "O", "O", "Ga", "O", "Ga", "O", "Ga", "Ga", "Ga", "Ga", "Ga", "Ga", "O", "O", "O", "O", "O", "O", "O", "O", "Ga", "Ga", "Ga", "Ga", "Ga", "O", "O", "Ga", "Ga", "O", "O", "O", "Ga", "O", "O", "O", "Mg", "O", "O", "Ga", "O", "La", "La", "Ga", "O", "O", "La", "Ga", "La", "O", "Mg", "O", "Ga", "La", "La", "Mg", "O", "Mg", "La", "La", "Mg", "Mg", "La", "La", "Mg", "Mg", "La", "La", "Mg", "Mg", "La", "La"], "cartesian_positions_angstrom": [[-3.34, 3.577, -17.744], [-1.515, 1.205, -17.572], [-1.25, 10.303, -16.41], [1.601, 6.868, -15.988], [-0.099, 4.688, -15.979], [3.983, 6.273, -15.82], [-3.563, 6.926, -15.439], [-1.65, 6.219, -15.655], [1.608, 3.289, -14.787], [-1.639, 3.537, -15.005], [-0.344, 7.367, -14.772], [1.968, 5.481, -14.018], [-0.391, 2.325, -14.036], [-1.074, 8.961, -13.97], [-1.864, 5.173, -13.918], [4.206, 6.339, -13.495], [2.036, 8.777, -13.343], [-2.883, 8.501, -13.048], [-3.673, 6.123, -13.028], [0.024, 5.961, -12.746], [0.183, 8.403, -12.492], [-1.903, 6.967, -11.223], [-4.783, 4.788, -11.131], [1.459, 4.231, -11.113], [3.021, 2.953, -11.104], [4.463, 4.323, -11.025], [-1.319, 1.532, -11.049], [1.48, 1.692, -11.009], [-1.356, 4.198, -10.982], [-2.842, 2.845, -11.063], [0.056, 9.252, -10.872], [0.083, 2.968, -10.686], [1.534, 6.081, -10.122], [4.501, 5.867, -9.936], [-1.551, 5.748, -9.904], [-4.594, 6.066, -9.842], [0.029, 8.731, -9.044], [-3.023, 8.669, -8.994], [-2.994, 2.891, -9.002], [2.994, 5.819, -8.934], [0.002, 5.826, -8.943], [-0.062, 0.064, -8.892], [-3.073, 5.8, -8.888], [0.036, 2.869, -8.808], [-1.51, 8.71, -7.941], [1.557, 8.717, -7.943], [1.601, 2.943, -7.836], [-1.532, 2.912, -7.839], [0.006, 5.732, -7.041], [3.033, 5.727, -7.025], [-0.015, 11.506, -6.994], [-3.049, 5.716, -6.988], [4.554, 4.482, -6.985], [-4.572, 4.484, -6.979], [-1.53, 4.513, -6.942], [1.532, 4.516, -6.91], [1.518, 7.168, -6.89], [-1.506, 7.159, -6.886], [-4.539, 7.139, -6.86], [4.538, 7.136, -6.851], [-3.038, 5.965, -5.029], [0.002, 0.153, -5.037], [-0.002, 5.968, -5.042], [3.038, 5.967, -5.033], [-3.038, 8.578, -4.931], [0.0, 2.77, -4.931], [0.0, 8.578, -4.931], [3.038, 8.578, -4.931], [-1.519, 7.369, -4.864], [1.519, 1.561, -4.864], [1.519, 7.369, -4.864], [-1.519, 1.561, -4.864], [-3.038, 4.38, -4.054], [0.0, 10.188, -4.054], [0.0, 4.38, -4.054], [3.038, 4.38, -4.054], [-1.519, 4.423, -3.02], [-4.557, 4.423, -3.02], [1.519, 4.423, -3.02], [4.557, 4.423, -3.02], [-1.519, 7.234, -2.931], [-4.557, 7.234, -2.931], [1.519, 7.234, -2.931], [4.557, 7.234, -2.931], [0.0, 7.276, -1.897], [-3.038, 7.276, -1.897], [3.038, 7.276, -1.897], [0.0, 1.469, -1.897], [-1.519, 4.288, -1.087], [1.519, 10.096, -1.087], [1.519, 4.288, -1.087], [-1.519, 10.096, -1.087], [0.0, 3.079, -1.02], [-3.038, 3.079, -1.02], [3.038, 3.079, -1.02], [0.0, 8.886, -1.02], [0.0, 5.69, -0.913], [-3.038, 5.69, -0.913], [3.038, 5.69, -0.913], [0.0, 11.498, -0.913], [-1.519, 4.504, 0.913], [-4.557, 4.504, 0.913], [1.519, 4.504, 0.913], [4.557, 4.504, 0.913], [-1.519, 7.116, 1.02], [-4.557, 7.116, 1.02], [1.519, 7.116, 1.02], [4.557, 7.116, 1.02], [0.0, 5.907, 1.087], [-3.038, 5.907, 1.087], [3.038, 5.907, 1.087], [0.0, 0.099, 1.087], [-1.519, 2.918, 1.897], [1.519, 8.726, 1.897], [1.519, 2.918, 1.897], [-1.519, 8.726, 1.897], [0.0, 2.961, 2.931], [-3.038, 2.961, 2.931], [3.038, 2.961, 2.931], [0.0, 8.769, 2.931], [0.0, 5.772, 3.02], [-3.038, 5.772, 3.02], [3.038, 5.772, 3.02], [0.0, 11.58, 3.02], [1.519, 5.814, 4.054], [-1.519, 5.814, 4.054], [4.557, 5.814, 4.054], [-4.557, 5.814, 4.054], [0.0, 2.826, 4.864], [3.038, 8.634, 4.864], [-3.038, 8.634, 4.864], [0.0, 8.634, 4.864], [1.519, 1.616, 4.931], [-1.519, 1.616, 4.931], [-1.519, 7.424, 4.931], [1.519, 7.424, 4.931], [1.513, 4.233, 5.047], [-1.524, 4.227, 5.036], [-1.525, 10.037, 5.038], [1.513, 10.033, 5.038], [-0.003, 8.844, 6.887], [-3.041, 3.034, 6.887], [-0.013, 3.055, 6.863], [3.056, 3.056, 6.86], [-0.001, 5.675, 6.992], [-0.02, 11.456, 6.934], [4.549, 4.447, 7.038], [3.03, 5.666, 7.009], [1.512, 4.468, 7.037], [-3.029, 5.638, 6.938], [-1.513, 4.444, 7.029], [-4.567, 4.439, 7.024], [0.013, 7.272, 7.913], [3.02, 7.271, 7.914], [-2.984, 7.255, 7.778], [-0.059, 1.448, 7.798], [-1.535, 7.278, 8.924], [-1.518, 10.15, 8.991], [1.505, 4.309, 8.976], [-1.519, 4.343, 8.976], [1.515, 7.31, 8.972], [1.497, 10.175, 8.957], [4.562, 7.294, 8.93], [1.525, 1.477, 8.735], [3.026, 4.433, 9.997], [-3.058, 4.421, 9.966], [-0.006, 4.289, 10.022], [-0.002, 10.133, 10.032], [-1.509, 7.251, 10.89], [-3.076, 8.615, 10.995], [-3.111, 6.008, 10.959], [4.533, 7.246, 10.919], [1.558, 7.349, 10.976], [3.043, 8.714, 11.053], [0.002, 8.553, 10.969], [-0.04, 5.873, 11.026], [-4.543, 7.291, 10.566], [3.016, 6.016, 10.918], [0.042, 2.668, 10.93], [6.166, 5.936, 10.994], [3.247, 2.951, 12.983], [-1.449, 7.247, 12.891], [4.432, 7.266, 12.879], [0.063, 5.753, 13.05], [1.427, 7.17, 12.956], [-2.501, 3.582, 13.493], [0.386, 0.573, 13.468], [-2.072, 6.447, 15.0], [4.551, 4.365, 13.513], [1.526, 10.294, 14.197], [-0.012, 8.659, 14.325], [0.693, 3.678, 14.229], [3.1, 5.97, 14.402], [3.188, 8.19, 15.514], [2.661, 2.874, 15.996], [5.645, 6.098, 15.759], [0.065, 5.573, 16.093], [-4.272, 5.37, 16.556], [-0.76, 2.396, 16.785], [4.691, 4.989, 17.32], [1.616, 2.05, 17.48], [2.091, 7.685, 17.243], [-1.21, 7.456, 18.157], [1.624, 4.538, 18.604], [1.45, 1.284, 19.395], [-2.171, 4.452, 19.286], [0.665, 9.591, 19.949], [3.916, 6.916, 20.218], [3.501, 3.498, 21.193], [0.537, 6.538, 21.271], [-2.686, 6.124, 22.206], [-0.236, 3.202, 21.739], [0.111, -0.211, 22.873], [-3.858, 3.167, 22.915], [-0.887, 8.095, 24.292], [2.921, 5.896, 23.671]]}}, {"contact_face": "(110)", "contact_strains_percent": [3.2, 1.8], "area_angstrom2": 70.6, "formula": "Ga61La16Mg15O104", "electron_barrier_eV": 0.05, "hole_barrier_eV": 4.13, "interface_energy_J_per_m2": -5.75, "rough_electron_barriers_at_the_semiconductors_upper_and_lower_faces_from_the_field_in_its_middle_eV": [-0.06, 0.17], "k_mesh": [6, 2, 1], "largest_force_eV_per_angstrom": 0.194, "relaxation_settled": true, "thickest_mixed_layer_angstrom": 4.5, "contact_atoms": 31, "contact_atoms_over_3.6_angstrom_from_the_semiconductors": 7, "structure_from_the_learned_potential": {"lattice_angstrom": [[0.0, 5.808, 0.0], [-12.153, 0.0, 0.0], [-2.688, -2.482, 37.96]], "species": ["Mg", "La", "Mg", "La", "Mg", "La", "Ga", "O", "O", "La", "O", "Mg", "Mg", "Mg", "O", "La", "O", "La", "O", "O", "O", "Ga", "La", "Ga", "Ga", "Ga", "O", "O", "O", "O", "O", "O", "O", "O", "Ga", "Ga", "Ga", "Ga", "Ga", "O", "Ga", "O", "Ga", "Ga", "O", "O", "O", "O", "O", "O", "O", "O", "O", "O", "O", "O", "O", "O", "Ga", "Ga", "Ga", "Ga", "Ga", "Ga", "Ga", "Ga", "O", "O", "O", "O", "O", "O", "O", "O", "Ga", "Ga", "Ga", "Ga", "Ga", "Ga", "Ga", "Ga", "O", "O", "O", "O", "O", "O", "O", "O", "O", "O", "O", "O", "O", "O", "O", "O", "Ga", "Ga", "Ga", "Ga", "Ga", "Ga", "Ga", "Ga", "O", "O", "O", "O", "O", "O", "O", "O", "Ga", "Ga", "Ga", "Ga", "Ga", "Ga", "Ga", "Ga", "O", "O", "O", "O", "O", "O", "O", "O", "O", "O", "O", "O", "O", "O", "O", "O", "Ga", "Ga", "Ga", "Ga", "Ga", "Ga", "Ga", "Ga", "O", "O", "O", "O", "O", "O", "O", "O", "Ga", "Ga", "Ga", "Ga", "Ga", "Ga", "Ga", "Ga", "O", "O", "O", "O", "O", "O", "O", "O", "O", "O", "O", "O", "Mg", "Mg", "Mg", "La", "La", "La", "O", "O", "O", "La", "La", "La", "Mg", "Mg", "Mg", "O", "Mg", "Mg", "Mg", "La", "La", "La"], "cartesian_positions_angstrom": [[-6.147, 2.21, -16.117], [-8.461, 4.61, -15.702], [-10.547, 1.754, -15.619], [-4.373, 5.183, -15.553], [-2.617, 2.221, -15.77], [-0.531, 4.735, -15.388], [-8.075, 1.603, -14.308], [-2.811, 3.866, -14.317], [-0.353, 5.082, -13.197], [-4.683, 2.507, -13.08], [-4.469, 0.131, -13.137], [-6.492, 5.546, -12.873], [-10.639, 0.056, -12.887], [-2.388, 5.456, -12.815], [-6.241, 3.838, -11.866], [-0.224, 3.046, -11.604], [-10.518, 1.463, -11.429], [-8.52, 3.087, -11.397], [-10.395, 4.519, -11.366], [-1.86, 1.241, -11.373], [-2.21, 4.343, -11.145], [-3.581, 1.734, -10.31], [-4.717, 4.564, -10.064], [-10.487, 0.123, -10.11], [-7.45, 0.562, -10.069], [-1.518, 5.71, -10.072], [-12.089, 0.031, -9.199], [-0.047, 2.902, -9.129], [-3.027, 0.266, -9.055], [-8.997, 0.036, -9.064], [-9.046, 2.898, -9.037], [-6.13, 0.093, -8.912], [-3.155, 2.955, -8.813], [-6.039, 2.986, -8.789], [-10.645, 2.928, -8.062], [-1.48, 2.932, -7.947], [-7.627, 2.97, -7.83], [-4.622, 2.889, -7.583], [-12.114, 5.778, -7.11], [-1.495, 4.593, -7.178], [-9.129, 5.764, -7.082], [-10.642, 4.534, -7.161], [-2.994, -0.004, -7.057], [-6.145, 5.757, -7.016], [-4.531, 4.618, -7.08], [-10.652, 1.362, -7.019], [-1.488, 1.374, -6.945], [-7.641, 4.54, -6.908], [-7.621, 1.368, -6.877], [-4.546, 1.286, -6.812], [-2.99, 0.142, -5.084], [0.009, 0.141, -5.116], [-9.165, 0.154, -5.092], [-6.082, 0.151, -5.059], [-3.038, 2.77, -4.931], [0.0, 2.77, -4.931], [-9.115, 2.77, -4.931], [-6.076, 2.77, -4.931], [-1.519, 1.561, -4.864], [-10.634, 1.561, -4.864], [-7.596, 1.561, -4.864], [-4.557, 1.561, -4.864], [-3.038, 4.38, -4.054], [0.0, 4.38, -4.054], [-9.115, 4.38, -4.054], [-6.076, 4.38, -4.054], [-1.519, 4.423, -3.02], [-10.634, 4.423, -3.02], [-7.596, 4.423, -3.02], [-4.557, 4.423, -3.02], [-1.519, 1.426, -2.931], [-10.634, 1.426, -2.931], [-7.596, 1.426, -2.931], [-4.557, 1.426, -2.931], [0.0, 1.469, -1.897], [-9.115, 1.469, -1.897], [-6.076, 1.469, -1.897], [-3.038, 1.469, -1.897], [-1.519, 4.288, -1.087], [-10.634, 4.288, -1.087], [-7.596, 4.288, -1.087], [-4.557, 4.288, -1.087], [0.0, 3.079, -1.02], [-9.115, 3.079, -1.02], [-6.076, 3.079, -1.02], [-3.038, 3.079, -1.02], [0.0, 5.69, -0.913], [-9.115, 5.69, -0.913], [-6.076, 5.69, -0.913], [-3.038, 5.69, -0.913], [-1.519, 4.504, 0.913], [-10.634, 4.504, 0.913], [-7.596, 4.504, 0.913], [-4.557, 4.504, 0.913], [-1.519, 1.308, 1.02], [-10.634, 1.308, 1.02], [-7.596, 1.308, 1.02], [-4.557, 1.308, 1.02], [0.0, 0.099, 1.087], [-9.115, 0.099, 1.087], [-6.076, 0.099, 1.087], [-3.038, 0.099, 1.087], [-1.519, 2.918, 1.897], [-10.634, 2.918, 1.897], [-7.596, 2.918, 1.897], [-4.557, 2.918, 1.897], [0.0, 2.961, 2.931], [-9.115, 2.961, 2.931], [-6.076, 2.961, 2.931], [-3.038, 2.961, 2.931], [0.0, 5.772, 3.02], [-9.115, 5.772, 3.02], [-6.076, 5.772, 3.02], [-3.038, 5.772, 3.02], [-10.634, 0.006, 4.054], [-7.596, 0.006, 4.054], [-4.557, 0.006, 4.054], [-1.519, 0.006, 4.054], [0.0, 2.826, 4.864], [-9.115, 2.826, 4.864], [-6.076, 2.826, 4.864], [-3.038, 2.826, 4.864], [-10.634, 1.616, 4.931], [-7.596, 1.616, 4.931], [-4.557, 1.616, 4.931], [-1.519, 1.616, 4.931], [-10.641, 4.233, 5.077], [-7.588, 4.233, 5.077], [-4.555, 4.244, 5.088], [-1.521, 4.244, 5.088], [-9.115, 3.024, 6.913], [-3.038, 3.068, 6.918], [-6.076, 3.046, 6.928], [-0.001, 3.047, 6.927], [-9.116, 5.633, 6.997], [-12.151, 5.655, 7.065], [-6.08, 5.654, 7.066], [-3.039, 5.696, 7.088], [-10.635, 4.434, 7.027], [-4.55, 4.468, 7.035], [-7.597, 4.434, 7.027], [-1.528, 4.469, 7.035], [-9.114, 1.428, 7.839], [-0.007, 1.471, 7.888], [-6.068, 1.471, 7.889], [-3.036, 1.518, 7.921], [-7.613, 1.44, 8.948], [-10.617, 1.441, 8.948], [-4.566, 1.541, 8.997], [-1.508, 1.543, 8.999], [-4.547, 4.345, 9.004], [-1.529, 4.347, 9.006], [-10.606, 4.294, 9.0], [-7.627, 4.295, 9.0], [-6.084, 4.339, 9.955], [-12.146, 4.341, 9.959], [-3.038, 4.588, 9.999], [-9.117, 4.156, 10.035], [-10.643, 1.316, 10.833], [-7.588, 1.31, 10.833], [-4.523, 1.645, 10.915], [-1.554, 1.644, 10.918], [-6.015, 0.073, 11.012], [-0.062, 0.075, 11.019], [-9.12, 5.777, 11.018], [-3.038, 0.305, 11.057], [-6.219, 2.803, 11.033], [-12.009, 2.807, 11.039], [-3.037, 3.018, 11.064], [-9.116, 2.647, 11.178], [-1.366, 1.82, 12.909], [-4.709, 1.817, 12.905], [-7.482, 0.974, 12.972], [-10.753, 0.974, 12.992], [-5.673, 0.21, 12.984], [-0.408, 0.208, 12.992], [-9.119, 5.828, 13.016], [-11.245, 3.106, 13.484], [-6.996, 3.111, 13.468], [-3.042, 3.23, 13.557], [-0.889, 4.533, 14.097], [-5.194, 4.529, 14.078], [-9.121, 4.23, 14.113], [-1.081, 4.94, 16.401], [-5.007, 4.938, 16.382], [-9.09, 4.781, 16.438], [-11.302, 2.075, 17.166], [-6.96, 2.056, 17.044], [-3.029, 2.046, 17.205], [-3.028, 5.8, 17.303], [-1.09, 2.302, 19.616], [-5.108, 2.217, 19.518], [-9.089, 2.149, 19.339], [-3.089, 5.143, 19.577], [-7.1, 5.066, 19.194], [-11.143, 5.052, 19.53]]}, "structure_relaxed_in_r2scan": {"lattice_angstrom": [[0.0, 5.808, 0.0], [-12.153, 0.0, 0.0], [-2.789, -2.057, 38.023]], "species": ["Mg", "La", "Mg", "La", "Mg", "La", "Ga", "O", "O", "La", "O", "Mg", "Mg", "Mg", "O", "La", "O", "La", "O", "O", "O", "Ga", "La", "Ga", "Ga", "Ga", "O", "O", "O", "O", "O", "O", "O", "O", "Ga", "Ga", "Ga", "Ga", "Ga", "O", "Ga", "O", "Ga", "Ga", "O", "O", "O", "O", "O", "O", "O", "O", "O", "O", "O", "O", "O", "O", "Ga", "Ga", "Ga", "Ga", "Ga", "Ga", "Ga", "Ga", "O", "O", "O", "O", "O", "O", "O", "O", "Ga", "Ga", "Ga", "Ga", "Ga", "Ga", "Ga", "Ga", "O", "O", "O", "O", "O", "O", "O", "O", "O", "O", "O", "O", "O", "O", "O", "O", "Ga", "Ga", "Ga", "Ga", "Ga", "Ga", "Ga", "Ga", "O", "O", "O", "O", "O", "O", "O", "O", "Ga", "Ga", "Ga", "Ga", "Ga", "Ga", "Ga", "Ga", "O", "O", "O", "O", "O", "O", "O", "O", "O", "O", "O", "O", "O", "O", "O", "O", "Ga", "Ga", "Ga", "Ga", "Ga", "Ga", "Ga", "Ga", "O", "O", "O", "O", "O", "O", "O", "O", "Ga", "Ga", "Ga", "Ga", "Ga", "Ga", "Ga", "Ga", "O", "O", "O", "O", "O", "O", "O", "O", "O", "O", "O", "O", "Mg", "Mg", "Mg", "La", "La", "La", "O", "O", "O", "La", "La", "La", "Mg", "Mg", "Mg", "O", "Mg", "Mg", "Mg", "La", "La", "La"], "cartesian_positions_angstrom": [[-6.08, 2.162, -16.157], [-8.398, 4.674, -15.745], [-10.549, 1.869, -15.536], [-4.13, 4.994, -15.707], [-2.42, 2.114, -15.455], [-0.486, 4.889, -15.384], [-8.074, 1.673, -14.359], [-2.98, 3.715, -14.165], [-0.374, 4.927, -13.174], [-4.746, 2.245, -13.088], [-4.531, -0.036, -12.646], [-6.429, 5.21, -13.12], [-10.629, -0.088, -12.888], [-2.426, 5.332, -12.806], [-6.351, 3.704, -11.818], [-0.242, 2.966, -11.626], [-10.566, 1.358, -11.42], [-8.583, 2.983, -11.454], [-10.437, 4.44, -11.287], [-1.85, 1.204, -11.242], [-2.189, 4.282, -11.071], [-3.478, 1.798, -10.266], [-4.757, 4.608, -10.287], [-10.521, 0.057, -10.076], [-7.488, 0.584, -9.975], [-1.541, 5.637, -9.994], [-12.108, 0.002, -9.113], [-0.03, 2.895, -9.046], [-3.06, 0.246, -9.003], [-9.051, 0.039, -8.988], [-9.044, 2.898, -8.984], [-6.107, 0.042, -8.894], [-3.118, 2.993, -8.761], [-6.026, 3.004, -8.781], [-10.629, 2.931, -8.021], [-1.464, 2.943, -7.893], [-7.603, 2.984, -7.83], [-4.611, 2.925, -7.616], [-12.118, 5.77, -7.092], [-1.499, 4.591, -7.076], [-9.127, 5.752, -7.059], [-10.643, 4.521, -7.06], [-3.024, -0.015, -7.057], [-6.119, 5.746, -7.016], [-4.535, 4.591, -6.896], [-10.651, 1.36, -6.939], [-1.492, 1.369, -6.89], [-7.633, 4.54, -6.862], [-7.61, 1.367, -6.852], [-4.55, 1.313, -6.794], [-2.997, 0.162, -5.033], [0.01, 0.154, -5.059], [-9.153, 0.165, -5.04], [-6.09, 0.168, -5.011], [-3.038, 2.77, -4.931], [0.0, 2.77, -4.931], [-9.115, 2.77, -4.931], [-6.076, 2.77, -4.931], [-1.519, 1.561, -4.864], [-10.634, 1.561, -4.864], [-7.596, 1.561, -4.864], [-4.557, 1.561, -4.864], [-3.038, 4.38, -4.054], [0.0, 4.38, -4.054], [-9.115, 4.38, -4.054], [-6.076, 4.38, -4.054], [-1.519, 4.423, -3.02], [-10.634, 4.423, -3.02], [-7.596, 4.423, -3.02], [-4.557, 4.423, -3.02], [-1.519, 1.426, -2.931], [-10.634, 1.426, -2.931], [-7.596, 1.426, -2.931], [-4.557, 1.426, -2.931], [0.0, 1.469, -1.897], [-9.115, 1.469, -1.897], [-6.076, 1.469, -1.897], [-3.038, 1.469, -1.897], [-1.519, 4.288, -1.087], [-10.634, 4.288, -1.087], [-7.596, 4.288, -1.087], [-4.557, 4.288, -1.087], [0.0, 3.079, -1.02], [-9.115, 3.079, -1.02], [-6.076, 3.079, -1.02], [-3.038, 3.079, -1.02], [0.0, 5.69, -0.913], [-9.115, 5.69, -0.913], [-6.076, 5.69, -0.913], [-3.038, 5.69, -0.913], [-1.519, 4.504, 0.913], [-10.634, 4.504, 0.913], [-7.596, 4.504, 0.913], [-4.557, 4.504, 0.913], [-1.519, 1.308, 1.02], [-10.634, 1.308, 1.02], [-7.596, 1.308, 1.02], [-4.557, 1.308, 1.02], [0.0, 0.099, 1.087], [-9.115, 0.099, 1.087], [-6.076, 0.099, 1.087], [-3.038, 0.099, 1.087], [-1.519, 2.918, 1.897], [-10.634, 2.918, 1.897], [-7.596, 2.918, 1.897], [-4.557, 2.918, 1.897], [0.0, 2.961, 2.931], [-9.115, 2.961, 2.931], [-6.076, 2.961, 2.931], [-3.038, 2.961, 2.931], [0.0, 5.772, 3.02], [-9.115, 5.772, 3.02], [-6.076, 5.772, 3.02], [-3.038, 5.772, 3.02], [-10.634, 0.006, 4.054], [-7.596, 0.006, 4.054], [-4.557, 0.006, 4.054], [-1.519, 0.006, 4.054], [0.0, 2.826, 4.864], [-9.115, 2.826, 4.864], [-6.076, 2.826, 4.864], [-3.038, 2.826, 4.864], [-10.634, 1.616, 4.931], [-7.596, 1.616, 4.931], [-4.557, 1.616, 4.931], [-1.519, 1.616, 4.931], [-10.637, 4.224, 5.038], [-7.593, 4.225, 5.038], [-4.556, 4.234, 5.045], [-1.519, 4.234, 5.045], [-9.115, 3.018, 6.872], [-3.036, 3.069, 6.868], [-6.077, 3.044, 6.876], [0.002, 3.043, 6.877], [-9.115, 5.643, 6.942], [-12.149, 5.669, 6.984], [-6.077, 5.666, 6.984], [-3.036, 5.705, 7.001], [-10.634, 4.442, 7.024], [-4.548, 4.473, 7.027], [-7.595, 4.442, 7.022], [-1.524, 4.474, 7.028], [-9.116, 1.424, 7.852], [-0.003, 1.464, 7.884], [-6.07, 1.463, 7.878], [-3.034, 1.509, 7.9], [-7.604, 1.42, 8.913], [-10.624, 1.421, 8.921], [-4.562, 1.56, 8.938], [-1.511, 1.559, 8.942], [-4.544, 4.362, 8.952], [-1.525, 4.366, 8.954], [-10.615, 4.279, 8.949], [-7.616, 4.28, 8.946], [-6.08, 4.318, 9.939], [-12.146, 4.319, 9.95], [-3.035, 4.568, 9.982], [-9.115, 4.16, 9.998], [-10.649, 1.341, 10.862], [-7.582, 1.326, 10.846], [-4.518, 1.65, 10.902], [-1.548, 1.642, 10.913], [-5.994, 0.077, 10.924], [-0.08, 0.076, 10.939], [-9.116, 5.755, 10.966], [-3.037, 0.324, 10.947], [-6.19, 2.79, 10.985], [-12.042, 2.789, 10.993], [-3.032, 3.016, 11.024], [-9.108, 2.621, 11.058], [-1.396, 1.714, 12.87], [-4.68, 1.731, 12.851], [-7.484, 0.949, 12.862], [-10.739, 0.962, 12.875], [-5.68, 0.133, 12.905], [-0.382, 0.12, 12.926], [-9.116, 5.772, 13.004], [-11.226, 2.983, 13.78], [-6.992, 3.001, 13.684], [-3.031, 3.072, 13.664], [-0.85, 4.471, 14.084], [-5.205, 4.473, 14.035], [-9.116, 4.214, 14.169], [-1.118, 5.06, 16.396], [-4.938, 5.065, 16.328], [-9.063, 4.922, 16.512], [-11.301, 2.127, 17.27], [-6.905, 2.103, 17.113], [-3.084, 2.093, 17.285], [-3.039, 5.851, 17.44], [-1.158, 2.334, 19.675], [-5.11, 2.27, 19.577], [-9.076, 2.215, 19.348], [-3.177, 5.192, 19.679], [-7.054, 5.085, 19.305], [-11.223, 5.09, 19.625]]}}], "notes_on_the_results": {"notes": ["in cells 1, 2 and 3 one or more of the contact's atoms have at least four O neighbours, as in their oxide, which the mixed layer's thickness can miss; the barrier is that of this reacted interface", "in cell 3 the two interfaces together hold much more O than the semiconductor's formula gives, as the search could add and remove atoms; a real contact with less O to draw on could have another barrier", "in cell 1 none of the contact's atoms is clear of the semiconductor's, so the Fermi level is the reacted layer's, which needn't be a metal", "the relaxation of cell 1 stopped before it had settled, so those values aren't a fully relaxed interface's", "at electron barriers under 0.31 eV the Fermi level is inside r²SCAN's own conduction band, whose electrons may hold the barrier up", "in all of its cells the two crystals have mixed, so the interface isn't abrupt: the barrier there is that of the mixed layer found, and not of the contact's own crystal and face, and the interface energy includes the heat of that reaction, as far as this thin cell and short search let it go", "the search could add or remove atoms at the chemical potentials given, as if from a reservoir, and the interface energy includes what that gained; had the two crystals been their only source, with pure elements left over, the same cells would give −3.45 J/m², or less if those elements reacted in turn", "the valence edge is the highest level on the k-mesh, without spin–orbit coupling, so the gap and the hole barrier may be a little over this method's converged values"]}, "run_times": ["structure search with the learned potential PET-MAD, 4 runs (156 to 216 atoms): 621 to 1,249 s each on 16 vCPUs (AMD EPYC).", "r²SCAN relaxation, 3 runs (196 to 216 atoms): 868 to 1,079 s each on 16 vCPUs (AMD EPYC, Intel Xeon).", "r²SCAN single point (199 atoms): 889 s on 16 vCPUs (AMD EPYC).", "r²SCAN single point (216 atoms): 263 s on 60 vCPUs (Intel Xeon).", "r²SCAN single point (196 atoms): 317 s on 16 vCPUs (Intel Xeon)."]}